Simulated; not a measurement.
{"series": "Permittivity and gap: perovskite SrTiO₃ with n times 1 La for Sr and 1 Na for Sr, in the lowest arrangement found, stress-free", "what_changes": "the share", "about": "These values are gathered from the members' own records, and the series may have further members that aren't given here. A pair of members is compared in the methods that have both. The methods disagree on it if two put it in opposite orders, each by more than any stated margin, and it's otherwise too close to tell if one is within that margin. Signs are counted likewise. A percentage is null where the mean size is within the margin. Agreement between methods doesn't show that they're right.", "quantities": [{"quantity": "1000 over the mean static permittivity", "methods_and_checks": [{"for": ["n = 0"], "about": "DFT in VASP at 0 K, in small ordered cells, from structures that the learned potential PET-MAD proposed. Each functional has its own relaxations. A ferroelectric cell's permittivity is that of one frozen domain. So a dopant or strain that makes it more polar can lower it here, and yet raise it at room temperature, by bringing the Curie point nearer. No such permittivity has a check against measurements. Of the checks against measurements that bear on such cells, r²SCAN+rVV10 passed 2 and missed 2, as the members' records say. Undoped SrTiO₃ is slightly ferroelectric here in r²SCAN+rVV10 and PBEsol, but not in the LDA, so a change that undoes this can raise its permittivity. The real crystal isn't polar even when cold, because of its ions' quantum motion, which is left out here."}, {"for": ["n = 1 in 8 formula units, Sr₆LaNaTi₈O₂₄", "n = 1 in 4 formula units, Sr₂LaNaTi₄O₁₂"], "about": "DFT in VASP at 0 K, in small ordered cells, from structures that the learned potential PET-MAD proposed. Each functional has its own relaxations. A ferroelectric cell's permittivity is that of one frozen domain. So a dopant or strain that makes it more polar can lower it here, and yet raise it at room temperature, by bringing the Curie point nearer. No such permittivity has a check against measurements. Of the checks against measurements that bear on such cells, r²SCAN+rVV10 passed 2 and missed 3, as the members' records say. It missed the check of changes with doping and alloying. A doped cell is one arrangement in one shape of cell, either of which can decide the sign of a change. Undoped SrTiO₃ is slightly ferroelectric here in r²SCAN+rVV10 and PBEsol, but not in the LDA, so a change that undoes this can raise its permittivity. The real crystal isn't polar even when cold, because of its ions' quantum motion, which is left out here."}], "members": [{"member": "n = 0", "note": "By formal charges, its ions' shifts give a polarisation in µC/cm² of 8.6 in r²SCAN+rVV10, 13.5 in PBEsol and 0 in the LDA. Its own record lists a doubt.", "r²SCAN+rVV10": 1.5, "PBEsol": 3.1, "LDA": 1.5}, {"member": "n = 1 in 8 formula units, Sr₆LaNaTi₈O₂₄", "note": "By formal charges, its ions' shifts give a polarisation in µC/cm² of 6.1 in r²SCAN+rVV10, 9.8 in PBEsol and 0 in the LDA. Its own record lists a doubt.", "r²SCAN+rVV10": 1.4, "PBEsol": 1.8, "LDA": 2.2}, {"member": "n = 1 in 4 formula units, Sr₂LaNaTi₄O₁₂", "note": "By formal charges, its ions' shifts give a polarisation in µC/cm² of 5.7 in r²SCAN+rVV10, 9.2 in PBEsol and 1.4 in the LDA. Its own record lists a doubt.", "r²SCAN+rVV10": 1.9, "PBEsol": 2.0, "LDA": 2.6}], "agreement": {"margin": 0.3, "all methods": {"on_each_member's_sign": {"agree": 3, "disagree": 0}, "on_each_pair's_order": {"agree": 0, "disagree": 2, "too_close_to_tell": 1}}, "PBEsol against r²SCAN+rVV10": {"on_each_member's_sign": {"agree": 3, "disagree": 0}, "on_each_pair's_order": {"agree": 0, "disagree": 1, "too_close_to_tell": 2}, "mean_difference": 0.7, "mean_absolute_difference_as_percent_of_the_mean_size": 43.8, "mean_absolute_difference_in_changes_between_members_as_percent_of_their_mean_size": 300.0}, "LDA against r²SCAN+rVV10": {"on_each_member's_sign": {"agree": 3, "disagree": 0}, "on_each_pair's_order": {"agree": 2, "disagree": 0, "too_close_to_tell": 1}, "mean_difference": 0.5, "mean_absolute_difference_as_percent_of_the_mean_size": 31.3, "mean_absolute_difference_in_changes_between_members_as_percent_of_their_mean_size": 160.0}}}, {"quantity": "the permittivity between fields of ±1 MV/cm along the most polarisable axis", "methods_and_checks": [{"for": ["n = 0"], "about": "DFT in VASP at 0 K, in small ordered cells, from structures that the learned potential PET-MAD proposed. Each functional has its own relaxations. Of the checks against measurements that bear on such cells, r²SCAN+rVV10 passed none and missed 1, as the members' records say."}, {"for": ["n = 1 in 8 formula units, Sr₆LaNaTi₈O₂₄", "n = 1 in 4 formula units, Sr₂LaNaTi₄O₁₂"], "about": "DFT in VASP at 0 K, in small ordered cells, from structures that the learned potential PET-MAD proposed. Each functional has its own relaxations. Of the checks against measurements that bear on such cells, r²SCAN+rVV10 passed none and missed 1, as the members' records say. A doped cell is one arrangement in one shape of cell, either of which can decide the sign of a change."}], "members": [{"member": "n = 0", "note": "The field switches it in r²SCAN+rVV10 and PBEsol. Its own record lists a doubt.", "r²SCAN+rVV10": 239.0, "PBEsol": 267.0, "LDA": 195.0}, {"member": "n = 1 in 8 formula units, Sr₆LaNaTi₈O₂₄", "note": "Its own record lists a doubt.", "r²SCAN+rVV10": 218.0, "PBEsol": 255.0, "LDA": 170.0}, {"member": "n = 1 in 4 formula units, Sr₂LaNaTi₄O₁₂", "note": "The field switches it in PBEsol. Its own record lists a doubt.", "r²SCAN+rVV10": 212.0, "PBEsol": 223.0, "LDA": 180.0}], "agreement": {"margin": 5.8, "all methods": {"on_each_member's_sign": {"agree": 3, "disagree": 0}, "on_each_pair's_order": {"agree": 2, "disagree": 1}}, "PBEsol against r²SCAN+rVV10": {"on_each_member's_sign": {"agree": 3, "disagree": 0}, "on_each_pair's_order": {"agree": 3, "disagree": 0}, "mean_difference": 25.3, "mean_absolute_difference_as_percent_of_the_mean_size": 11.4, "mean_absolute_difference_in_changes_between_members_as_percent_of_their_mean_size": 96.3}, "LDA against r²SCAN+rVV10": {"on_each_member's_sign": {"agree": 3, "disagree": 0}, "on_each_pair's_order": {"agree": 2, "disagree": 1}, "mean_difference": -41.3, "mean_absolute_difference_as_percent_of_the_mean_size": 18.5, "mean_absolute_difference_in_changes_between_members_as_percent_of_their_mean_size": 59.3}}}, {"quantity": "the gap, in eV", "methods_and_checks": [{"for": ["n = 0"], "about": "DFT in VASP at 0 K, in small ordered cells, from structures that the learned potential PET-MAD proposed. Each functional has its own relaxations, but for the hybrids and any G₀W₀, which are on the r²SCAN+rVV10 structures. Of the checks against measurements that bear on such cells, HSE06 passed 1 and missed none, as the members' records say."}, {"for": ["n = 1 in 8 formula units, Sr₆LaNaTi₈O₂₄", "n = 1 in 4 formula units, Sr₂LaNaTi₄O₁₂"], "about": "DFT in VASP at 0 K, in small ordered cells, from structures that the learned potential PET-MAD proposed. Each functional has its own relaxations, but for the hybrids and any G₀W₀, which are on the r²SCAN+rVV10 structures. Of the checks against measurements that bear on such cells, HSE06 passed 1 and missed none, as the members' records say. A doped cell is one arrangement in one shape of cell, either of which can decide the sign of a change."}], "members": [{"member": "n = 0", "note": "Its own record lists a doubt.", "r²SCAN+rVV10": 2.38, "PBEsol": 2.12, "LDA": 1.98, "HSE06": 3.49, "dielectric-dependent hybrid": 3.42}, {"member": "n = 1 in 8 formula units, Sr₆LaNaTi₈O₂₄", "note": "Its own record lists a doubt.", "r²SCAN+rVV10": 2.45, "PBEsol": 2.09, "LDA": 2.07, "HSE06": 3.57, "dielectric-dependent hybrid": 3.48}, {"member": "n = 1 in 4 formula units, Sr₂LaNaTi₄O₁₂", "note": "Its own record lists a doubt.", "r²SCAN+rVV10": 2.53, "PBEsol": 2.2, "LDA": 2.15, "HSE06": 3.66, "dielectric-dependent hybrid": 3.56}], "agreement": {"margin": 0.02, "all methods": {"on_each_member's_sign": {"agree": 3, "disagree": 0}, "on_each_pair's_order": {"agree": 2, "disagree": 1}}, "PBEsol against r²SCAN+rVV10": {"on_each_member's_sign": {"agree": 3, "disagree": 0}, "on_each_pair's_order": {"agree": 2, "disagree": 1}, "mean_difference": -0.317, "mean_absolute_difference_as_percent_of_the_mean_size": 12.9, "mean_absolute_difference_in_changes_between_members_as_percent_of_their_mean_size": 66.7}, "LDA against r²SCAN+rVV10": {"on_each_member's_sign": {"agree": 3, "disagree": 0}, "on_each_pair's_order": {"agree": 3, "disagree": 0}, "mean_difference": -0.387, "mean_absolute_difference_as_percent_of_the_mean_size": 15.8, "mean_absolute_difference_in_changes_between_members_as_percent_of_their_mean_size": 13.3}, "HSE06 against r²SCAN+rVV10": {"on_each_member's_sign": {"agree": 3, "disagree": 0}, "on_each_pair's_order": {"agree": 3, "disagree": 0}, "mean_difference": 1.12, "mean_absolute_difference_as_percent_of_the_mean_size": 45.7, "mean_absolute_difference_in_changes_between_members_as_percent_of_their_mean_size": 13.3}, "dielectric-dependent hybrid against r²SCAN+rVV10": {"on_each_member's_sign": {"agree": 3, "disagree": 0}, "on_each_pair's_order": {"agree": 3, "disagree": 0}, "mean_difference": 1.03, "mean_absolute_difference_as_percent_of_the_mean_size": 42.1, "mean_absolute_difference_in_changes_between_members_as_percent_of_their_mean_size": 6.7}}}]}